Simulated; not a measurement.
{"material": "V(110) on Ti-ended Ti₂AlN(0001) (211 MAX structure)", "family": "metal films on conducting carbides and nitrides", "design": {"metal": "V(110)", "substrate": "Ti2AlN(0001):Ti"}, "interface": "V(110) on Ti-ended Ti₂AlN(0001) (211 MAX structure)", "metal_structure": "bcc", "model": "A clean film on a clean face, at 0 K. It is strained to a common cell with at least six of its atoms to a layer, and never to a smaller one or a multiple of that, even where the two lattices match, so it usually meets the face at many different sites. The work of adhesion is the work to part them, or twice the metal's surface energy if that is less. The contact angle follows from it by the Young–Dupré equation.", "method": "r²SCAN+rVV10 with PAW at 450 eV, in the DFT code. The learned potential PET-MAD searched for the face's reconstruction and the film's placing, and DFT relaxed the lowest that it found, with the ceramic's lower half held and the film's outer layers rigid. There is no dipole correction. Each material's crystal and surface energy, and an insulator's band edges, were calculated once beforehand, and aren't among this design's timed runs.", "check_against_measurements": {"summary": "The work of adhesion was compared with published wetting, mostly read at second hand (Samsonov 1980, Xiao 1996, Nicholas 1998, Frage 2002, and others). Nearly all is of liquid drops, whose works were divided by 0.78, the median ratio of the liquids' measured tensions to the calculated surface energies. Only six pairs on these crystals were scored, too few for a verdict. Changes between Ag, Cu, Co and Ni on TiN were 0.89 J/m² off, against 1.68 for predicting none. The one change of substrate was 2.7 J/m² off, against a single doubtful angle for Co on ZrN, so the least change is supported only for a change of metal. On TiN and TiC, Ag, Cu, Co and Sn came out 0.5 to 1.2 J/m² too high. Pairs that reacted in the laboratory or were disputed were left out, though some are allowed here, such as Co on TiC. The angle was not scored, and the height is unchecked. Those six are all on the rock salt structure. Two that were found later, Cu on Mo₂C and Ag on Ti₂SnC, were missed by 0.1 and 0.2 J/m². The second was calculated to wet fully, so its value is just twice silver's surface energy. The other structures are unchecked, as are films of Sb, Bi and compounds.", "properties": {"work of adhesion": {"bar": "missed, with an error in a change of 1.30 J/m² where at most 0.45 was allowed, on 4 independent changes where 8 were needed", "least_change_taken_as_resolved": "1.5 J/m²"}}}, "warnings": ["This face's ending names its highest atoms, or an ionic crystal's highest cation, which needn't make up its whole outer plane."], "work_of_adhesion_J_per_m2": 5.04, "work_to_part_J_per_m2": 5.04, "work_to_part_before_sides_relax_J_per_m2": 5.27, "work_to_part_by_PET_MAD_J_per_m2": 4.77, "given_back_as_sides_relax_J_per_m2": {"film": 0.18, "ceramic": 0.05}, "contact_angle_degrees": 44, "metal_surface_energy_J_per_m2": 2.92, "ceramic_surface_energy_mean_of_both_faces_J_per_m2": 2.55, "first_layer_above_highest_ceramic_atom_angstrom": 2.33, "first_layer_to_nearest_ceramic_atom": {"V–Al": {"least_angstrom": 7.02, "mean_angstrom": 7.04, "film_atoms": 6, "film_atoms_near_the_least": 6, "near_means_within_angstrom": 0.35}, "V–Ti": {"least_angstrom": 2.52, "mean_angstrom": 2.67, "film_atoms": 6, "film_atoms_near_the_least": 6, "near_means_within_angstrom": 0.35}, "V–N": {"least_angstrom": 3.53, "mean_angstrom": 3.68, "film_atoms": 6, "film_atoms_near_the_least": 6, "near_means_within_angstrom": 0.35}}, "in_the_top_angstrom_of_a_cell_of_the_bare_face": "1 Ti", "area_angstrom2": 38.2, "film_principal_strains": [0.019, -0.0016], "angle_as_laid_between_film_shortest_in_plane_bond_and_face_shortest_repeat_degrees": 19.1, "k_mesh": [5, 4, 1], "crystals": ["Ti₂AlN is indexed in P63/mmc, with a = 2.971 Å, c = 13.601 Å, as DFT relaxed it. It started from the Materials Project's entry mp-4978, which PET-MAD relaxed first."], "structure_relaxed_by_PET_MAD": {"cell_angstrom": [[-0.0, 5.146, 0.0], [-7.427, -2.573, 0.0], [0.0, 0.0, 31.084]], "elements": ["Al", "Al", "Al", "Al", "Al", "Ti", "Ti", "Ti", "Ti", "Ti", "N", "N", "N", "N", "N", "Ti", "Ti", "Ti", "Ti", "Ti", "Al", "Al", "Al", "Al", "Al", "Ti", "Ti", "Ti", "Ti", "Ti", "N", "N", "N", "N", "N", "Ti", "Ti", "Ti", "Ti", "Ti", "V", "V", "V", "V", "V", "V", "V", "V", "V", "V", "V", "V", "V", "V", "V", "V", "V", "V", "V", "V", "V", "V", "V", "V"], "positions_angstrom": [[-5.942, 1.715, 5.5], [-2.971, 1.715, 5.5], [-4.456, -0.858, 5.5], [-7.427, -0.858, 5.5], [-1.485, 4.288, 5.5], [-4.456, 0.858, 7.725], [-1.485, 0.858, 7.725], [-2.971, 3.43, 7.725], [-5.942, -1.715, 7.725], [0.0, 3.43, 7.725], [-5.942, -0.0, 8.906], [-2.971, -0.0, 8.906], [-4.456, 2.573, 8.906], [-7.427, 2.573, 8.906], [-1.485, 2.573, 8.906], [-5.942, 1.715, 10.068], [-2.971, 1.715, 10.068], [-4.456, -0.858, 10.068], [0.0, 1.715, 10.068], [-1.486, 4.288, 10.068], [-4.449, 0.859, 12.294], [-1.483, 0.858, 12.296], [-2.966, 3.433, 12.297], [-5.936, -1.709, 12.294], [0.0, 3.433, 12.296], [-5.936, 1.717, 14.526], [-2.959, 1.708, 14.537], [-4.442, -0.85, 14.534], [0.008, 1.716, 14.529], [-1.485, 4.285, 14.537], [-5.94, 0.013, 15.678], [-2.972, 0.006, 15.719], [-4.444, 2.581, 15.664], [0.02, 5.141, 15.679], [-1.483, 2.553, 15.69], [-4.485, 0.897, 16.843], [-1.44, 0.807, 16.856], [-2.952, 3.427, 16.862], [-5.91, -1.699, 16.845], [-0.023, 3.418, 16.862], [-6.63, 2.153, 19.198], [-4.252, 2.918, 19.231], [-9.061, 1.508, 19.198], [-6.667, 4.727, 19.232], [-4.086, 5.44, 19.296], [-9.234, 4.133, 19.279], [-7.887, 3.055, 21.336], [-5.434, 3.88, 21.333], [-2.954, 4.773, 21.328], [-7.862, 0.488, 21.328], [-5.411, 1.316, 21.343], [-2.916, 2.189, 21.334], [-6.644, 2.188, 23.48], [-4.168, 3.046, 23.48], [-9.12, 1.33, 23.48], [-6.644, 4.761, 23.48], [-4.168, 5.618, 23.48], [-9.12, 3.903, 23.48], [-7.882, 3.046, 25.584], [-5.406, 3.903, 25.584], [-2.93, 4.761, 25.584], [-7.882, 0.473, 25.584], [-5.406, 1.33, 25.584], [-2.93, 2.188, 25.584]]}, "structure_relaxed_by_DFT": {"cell_angstrom": [[-0.0, 5.146, 0.0], [-7.427, -2.573, 0.0], [0.0, 0.0, 31.084]], "elements": ["Al", "Al", "Al", "Al", "Al", "Ti", "Ti", "Ti", "Ti", "Ti", "N", "N", "N", "N", "N", "Ti", "Ti", "Ti", "Ti", "Ti", "Al", "Al", "Al", "Al", "Al", "Ti", "Ti", "Ti", "Ti", "Ti", "N", "N", "N", "N", "N", "Ti", "Ti", "Ti", "Ti", "Ti", "V", "V", "V", "V", "V", "V", "V", "V", "V", "V", "V", "V", "V", "V", "V", "V", "V", "V", "V", "V", "V", "V", "V", "V"], "positions_angstrom": [[-5.942, 1.715, 5.5], [-2.971, 1.715, 5.5], [-4.456, -0.858, 5.5], [-7.427, -0.858, 5.5], [-1.485, 4.288, 5.5], [-4.456, 0.858, 7.725], [-1.485, 0.858, 7.725], [-2.971, 3.43, 7.725], [-5.942, -1.715, 7.725], [0.0, 3.43, 7.725], [-5.942, -0.0, 8.906], [-2.971, -0.0, 8.906], [-4.456, 2.573, 8.906], [-7.427, 2.573, 8.906], [-1.485, 2.573, 8.906], [-5.942, 1.715, 10.068], [-2.971, 1.715, 10.068], [-4.456, -0.858, 10.068], [0.0, 1.715, 10.068], [-1.486, 4.288, 10.068], [-4.454, 0.858, 12.302], [-1.483, 0.853, 12.306], [-2.966, 3.431, 12.306], [-5.938, -1.711, 12.302], [-0.001, 3.433, 12.304], [-5.939, 1.717, 14.546], [-2.965, 1.705, 14.552], [-4.446, -0.847, 14.545], [0.004, 1.715, 14.544], [-1.486, 4.29, 14.55], [-5.947, 0.008, 15.694], [-2.97, 0.007, 15.724], [-4.444, 2.586, 15.689], [0.02, 5.139, 15.7], [-1.486, 2.554, 15.699], [-4.486, 0.885, 16.89], [-1.442, 0.814, 16.898], [-2.951, 3.438, 16.868], [-5.914, -1.695, 16.864], [-0.03, 3.411, 16.882], [-6.628, 2.151, 19.178], [-4.236, 2.88, 19.201], [-9.049, 1.525, 19.186], [-6.656, 4.73, 19.226], [-4.113, 5.423, 19.302], [-9.192, 4.129, 19.289], [-7.901, 3.055, 21.321], [-5.452, 3.885, 21.293], [-2.947, 4.769, 21.284], [-7.852, 0.487, 21.297], [-5.399, 1.32, 21.316], [-2.93, 2.192, 21.285], [-6.652, 2.189, 23.343], [-4.176, 3.047, 23.343], [-9.127, 1.332, 23.343], [-6.652, 4.762, 23.343], [-4.176, 5.62, 23.343], [-9.127, 3.905, 23.343], [-7.889, 3.047, 25.447], [-5.414, 3.905, 25.447], [-2.938, 4.762, 25.447], [-7.889, 0.474, 25.447], [-5.414, 1.332, 25.447], [-2.938, 2.189, 25.447]]}, "run_times": ["search of a film's placings with PET-MAD (64 atoms): 34 s on 16 vCPUs (AMD EPYC).", "r²SCAN+rVV10 relaxation of a slab, 5 runs (24 to 64 atoms): 32 to 189 s each on 16 vCPUs (AMD EPYC, Intel Xeon)."]}